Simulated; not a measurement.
{"formula": "ZnRhF6", "space_group": "R-3", "property": "relaxed structure and formation energy", "method": {"name": "r²SCAN", "program": "dft", "known_error": "On oxides and halides in our tests, it missed measured formation enthalpies by 0.07 eV per atom and volumes by 1% on average. Its competing phases and elements may have used any of our builds. Put on one zero, their energies agreed within 0.13 meV per atom in nine of ten, but about one magnetic run in fifty ended in another state."}, "notes": ["The hull is built from a list of measured and predicted phases of these elements, in the same method. Most of those were relaxed by a learned potential and then loosely by DFT, which in a few left the potential's cell as it was.", "In our tests the cohesive energies of 22 transition metals missed by 0.4 eV per atom on average, and a compound carries its elements' errors in proportion.", "The formation energy is relative to hcp Zn, fcc Rh and F₂ molecules.", "Our list of phases has no other structure of this formula, so none was compared.", "The calculation leaves out spin–orbit coupling, which is strong on Rh, and can change or remove the moments, and with them the order and any gap.", "r²SCAN can choose the wrong magnetic order, or give one to a crystal that really has none."], "caution": "Some of these results are doubtful; see the notes after them.", "structure": {"cell": {"a": 4.979, "c": 13.662}, "sites": [["Zn", "3a", 0, 0, 0], ["Rh", "3b", 0, 0, 0.5], ["F", "18f", 0.0118, 0.3628, 0.2486]], "relaxed_in": "r²SCAN", "before_relaxation": {"source": "a calculated one from the Open Quantum Materials Database", "space_group": "P-1", "cell": {"a": 4.771, "b": 4.828, "c": 4.928, "alpha": 61.73, "beta": 61.79, "gamma": 60.78}, "sites": [["Zn", "1a", 0, 0, 0], ["Rh", "1h", 0.5, 0.5, 0.5], ["F", "2i", 0.0696, 0.4384, 0.7508], ["F", "2i", 0.2605, 0.9297, 0.2532], ["F", "2i", 0.441, 0.7402, 0.7522]]}}, "values": {"formation_energy_eV_per_atom": -2.046, "energy_above_hull_meV_per_atom": 0, "cohesive_energy_eV_per_atom": 3.57, "band_gap_eV": 0.35, "gap_is_direct": false, "least_direct_gap_eV": 0.37, "density_g_per_cm3": 4.79, "volume_Å3_per_atom": 12.22, "magnetic_order": "ferromagnetic", "kind_of_order_is_decided_in_this_method": false, "net_moment_μB_per_formula_unit": 1.0, "dimensions_of_bonding": 3, "is_polar": false, "nearest_neighbours_Å": {"Rh–F": 1.92, "Zn–F": 2.02}, "neighbours": {"Zn": "6 F at 2.02 Å [ZnF₆ octahedron]", "Rh": "6 F at 1.92 Å [RhF₆ octahedron]", "F": "1 Rh at 1.92 Å and 1 Zn at 2.02 Å (Rh–F–Zn 138°)"}, "shortest_distances_of_other_pairs_Å": {"Zn–Rh": 3.67}, "lowest_mixture_of_other_formulas": [{"formula": "ZnRhF7", "space_group": "Imma", "share_of_atoms": 0.562, "formation_energy_eV_per_atom": -1.901, "structure_is_from": "our own calculations"}, {"formula": "RhF3", "space_group": "R-3c", "share_of_atoms": 0.25, "formation_energy_eV_per_atom": -1.811, "structure_is_from": "the Materials Project"}, {"formula": "ZnF2", "space_group": "P4_2/mnm", "share_of_atoms": 0.188, "formation_energy_eV_per_atom": -2.591, "structure_is_from": "the Materials Project"}], "energy_above_that_mixture_meV_per_atom": -38}, "notes_on_the_results": {"notes": ["DFT reaches this structure both by itself and after a learned potential has taken the relaxation's first steps. No distortion of lower symmetry was looked for, except any that an order of spins or orbitals brings, so the crystal may be unstable against one.", "Another state ties with parallel spins, which are shown by convention.", "The lowest orders that were compared lie within 1 meV per magnetic atom of each other, so in this method the crystal would order only below about 10 K, if at all, unless other pairs of spins couple more strongly.", "The crystal's relaxation began in space group P-1 with 8 atoms in the primitive cell, and ended within 0.03 Å of the higher symmetry of space group R-3.", "Through its 6 F, Zn shares corners with 6 Rh. Through its 6 F, Rh shares corners with 6 Zn.", "The relaxed crystal is itself among the listed phases, one from the Materials Project, and the Materials Project or the COD lists a sample in that entry's space group, which needn't be the relaxed crystal's.", "The magnetic order is undecided, since the lowest states are too close to rank with confidence.", "The gap depends on the order: in r²SCAN and on the same k-points, another state, with opposed spins and no net moment, has a gap that is 0.06 eV wider.", "The band gap is indirect, from a point near k = (0.29, −0.24, 0.72) to Γ. Both edges of the gap belong to the minority spin. The least direct gap within one spin lies at Γ. Here k is in the reciprocal axes of the conventional cell.", "Without a U, the gap in r²SCAN of a compound with moments on an open d shell can be several times too narrow."]}, "run_times": {"relaxation_and_ground_state": ["The learned potential PET-MAD, first guess at the structure, which DFT may not use (8 atoms): 17 s on 4 vCPUs (AMD EPYC).", "r²SCAN single point, 3 runs (8 atoms): from 11 s (6×6×6 k-mesh, light settings) to 31 s (5×5×5 k-mesh, spin-polarised) on 4 vCPUs (Intel Xeon), summing to 66 s.", "r²SCAN single point, 16 runs (spin-polarised): from 6 s (8 atoms, 216 k-points, light settings) to 21 s (16 atoms, 108 k-points, light settings) on 16 vCPUs, summing to 3.4 min.", "r²SCAN relaxation, 5 runs (spin-polarised): from 10 s (8 atoms, 120 k-points, 2 steps) to 21 s (8 atoms, 6×6×6 k-mesh, 8 steps) on 16 vCPUs, summing to 77 s.", "r²SCAN single point with band energies, 2 runs (8 atoms, 448 k-points, spin-polarised): 6 s (bands at 67 k-points) and 18 s (bands at 655 k-points) on 16 vCPUs (AMD EPYC).", "Together these used 86 vCPU-minutes."]}}